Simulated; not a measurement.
{"property": "cleavage", "host": "Cu", "host_structure": "fcc", "plane": "(2 1 1)", "series": ["The cleavage of fcc Cu", "The cleavage of fcc crystals on (2 1 1)"], "definition": "The work of separation is the energy to part the crystal at a cut, per unit area, and so is the sum of the two new faces' energies. The rigid one moves the two sides apart with no atom relaxed, and the traction is its slope with the opening. The cut is the one with the lowest relaxed work that was found in the plane's own cell, and the lowest work also counts any wider cell that was searched. Griffith's toughness is the stress intensity at which a sharp mode-I crack on this plane releases the lowest work, by anisotropic elasticity in plane strain. It is given as a range over the directions of the crack's front. It leaves out lattice trapping and plastic flow, so a ductile metal's real toughness is far higher. The z axis is the plane's normal, so a slab's upper face is (2 1 1).", "method": "r²SCAN in VASP 6.6.1 (a patched build), on 21 atoms that are 15.3 Å thick, in a cell of 2.53 × 6.19 Å, with about 12.5 Å of vacuum once they're apart. The learned potential PET-MAD ranked 1 cut of the plane's own cell, and searched the lowest for other forms, in 32 relaxations from shakes and bursts of heat. It searched 3 doubled cells likewise, for reconstructions and stepped cuts, in 165 more. r²SCAN then relaxed the starts that are listed, and every value and structure here is DFT's. No atom was added or removed, and a reconstruction of a longer period would be missed. Proposed forms in which a layer peels off, or a whole dense plane of a clean face slides onto other sites, were left out, since in a metastable crystal they begin another phase. The slab's middle, with 5 of its atoms, was held as in the crystal. The rest was relaxed on 108 k-points, and the energy is on 288 k-points, with Methfessel–Paxton smearing of 0.3 eV and, where its faces differ, a dipole correction. A relaxation had that only if the slab has a gap and its two vacuum levels differ by over 1 eV. The closed cell has the same points in the plane, and its cut was opened by lengthening its third vector, with fewer points along that as it opens, which can move the curve's tail by up to 3% of the work. All values are from plane waves to 600 eV and the PAW dataset Cu_GW. Stresses were corrected for the basis's Pulay stress. The clean cells were run without spin. PBEsol, RPBE and r²SCAN+rVV10 repeated the key energies, and the traction at r²SCAN's peak, as single points on its structures, strained to their own lattices, but for r²SCAN+rVV10, which is on r²SCAN's. The other functionals had the starting moments of r²SCAN's magnetic states, and tried no others. Bader's charges are from critic2. Neighbours are listed out to 3.08 Å, or to 1.22 times the nearest one's distance if that is more, and gaps are those on the k-mesh. There is no spin–orbit coupling, zero-point motion or temperature.", "known_errors": "The main method missed its check against published measurements, most of them taken from abstracts or at second hand: Griffith's toughness was off by 64% (1.3 MPa√m) at the median of 12 measured planes of metallic crystals, and too low in 9, as plastic flow adds to the real one, and the order was right in 60% of the pairs whose measurements differ by over 30%. The plane of lowest toughness was one that is seen to cleave most readily in 36 of 47 crystals. In a sample of planes, a finer k-mesh or a thicker slab moved the work by under 1%, but by 3% where a face reconstructs deeply. Single points in a second code, our DFT code, on the same structures gave most works within 2%, and all within about 4%. With dispersion a slab still attracts its images: twice the vacuum raised such functionals' works by up to 0.013 J/m², which is 3% of a layered crystal's. A harder search of the wider cells was then added wherever a wider form competes, except in metallic elements, but such a plane may have a still lower one. The traction is that of the cut of the lowest rigid work, and on the learned potential another cut's peak is over 10% lower in 4% of planes.", "rigid_work_of_separation_J_per_m2": {"r2SCAN": 3.68, "PBEsol": 3.85, "RPBE": 2.62, "r2SCAN+rVV10": 4.3}, "relaxed_work_of_separation_J_per_m2": {"r2SCAN": 3.59, "PBEsol": 3.76, "RPBE": 2.56, "r2SCAN+rVV10": 4.19}, "agreement_on_the_lowest_work": "The methods span 1.63 J/m², or 46% of their mean size.", "peak_traction_GPa": {"r2SCAN": 22.4, "PBEsol": 23.8, "RPBE": 17.4, "r2SCAN+rVV10": 24.2}, "agreement_on_the_traction": "The methods span 6.8 GPa, or 31% of their mean size.", "opening_at_the_peak_r2SCAN_ang": 0.53, "Griffith_toughness_r2SCAN_MPa_sqrt_m": [0.78, 0.82], "stiffness_along_the_normal_r2SCAN_GPa": 264, "cut": {"bonds_broken_in_the_cell": "10 Cu–Cu of 2.53 Å", "outermost_atoms": "1 Cu on both faces", "gap_between_its_atomic_planes_ang": 0.73, "bonds_broken_per_nm2": 63.9, "rigid_work_per_broken_bond_r2SCAN_eV": 0.36}, "perfect_crystal_r2SCAN": {"space_group": "Fm-3m (225)", "conventional_cell_to_which_the_indices_refer": {"a_ang": 3.573}, "atoms": [{"element": "Cu", "neighbours_ang": "12 Cu at 2.527", "bader_charge_e": 0.0}]}, "rigid_opening_r2SCAN": {"columns": ["opening_ang", "energy_J_per_m2", "traction_GPa"], "rows": ["0 | 0.0 | -0.05", "0.15 | 0.108 | 13.0", "0.3 | 0.359 | 19.4", "0.45 | 0.674 | 22.0", "0.53 | 0.852 | 22.4", "0.6 | 1.008 | 22.2", "0.8 | 1.44 | 20.8", "1.05 | 1.921 | 17.7", "1.4 | 2.462 | 13.4", "1.9 | 2.993 | 8.18", "2.6 | 3.394 | 3.83", "3.6 | 3.611 | 0.97", "apart | 3.68 | –"]}, "starts_on_the_coarser_mesh_r2SCAN": [{"start": "the rigid cut", "work_J_per_m2": 3.59, "ended": "as the one given"}, {"start": "a shake of the best", "work_J_per_m2": 3.59}], "relaxed_slab_r2SCAN": {"work_function_eV": 4.51, "outermost_atoms_of_either_face": [{"element": "Cu", "depth_ang": 0.0, "moved_outwards_ang": -0.13, "moved_sideways_ang": 0.03, "neighbours_ang": "2 Cu at 2.435, 3 Cu at 2.473, 2 Cu at 2.527", "bader_charge_e": -0.03}, {"element": "Cu", "depth_ang": 0.63, "moved_outwards_ang": -0.03, "moved_sideways_ang": 0.01, "neighbours_ang": "2 Cu at 2.470, 2 Cu at 2.490, 2 Cu at 2.508, 2 Cu at 2.527, 1 Cu at 2.548", "bader_charge_e": -0.01}, {"element": "Cu", "depth_ang": 1.29, "moved_outwards_ang": 0.04, "moved_sideways_ang": 0.03, "neighbours_ang": "1 Cu at 2.479, 2 Cu at 2.490, 3 Cu at 2.529, 2 Cu at 2.539, 2 Cu at 2.561", "bader_charge_e": -0.02}, {"element": "Cu", "depth_ang": 2.08, "moved_outwards_ang": -0.03, "moved_sideways_ang": 0.03, "neighbours_ang": "2 Cu at 2.435, 1 Cu at 2.487, 2 Cu at 2.509, 2 Cu at 2.527, 3 Cu at 2.542, 2 Cu at 2.552", "bader_charge_e": 0.02}], "structure": {"cell_ang": [[2.527, 0.0, 0.0], [0.0, 6.189, 0.0], [0.0, 0.0, 27.1]], "atoms_ang": ["Cu 1.263 -2.093 6.383", "Cu 2.527 -4.121 7.011", "Cu 3.790 -6.163 7.668", "Cu 5.053 -8.217 8.464", "Cu 6.317 -10.316 9.178", "Cu 7.580 -12.373 9.896", "Cu 8.844 -14.442 10.631", "Cu 10.107 -16.506 11.361", "Cu 11.370 -18.567 12.085", "Cu 12.634 -20.631 12.815", "Cu 13.897 -22.694 13.544", "Cu 15.160 -24.757 14.273", "Cu 16.424 -26.820 15.003", "Cu 17.687 -28.881 15.727", "Cu 18.950 -30.945 16.457", "Cu 20.214 -33.014 17.192", "Cu 21.477 -35.071 17.910", "Cu 22.740 -37.170 18.624", "Cu 24.004 -39.224 19.420", "Cu 25.267 -41.266 20.077", "Cu 26.531 -43.294 20.705"]}}, "run_times": ["r²SCAN relaxation of the crystal, in VASP (1 atoms): 227 s on 16 vCPUs (AMD EPYC).", "a search of cuts and their faces on the learned potential PET-MAD (21 atoms): 94 s on 16 vCPUs (Intel Xeon).", "r²SCAN relaxation of a slab, in VASP (21 atoms): 1,390 s on 32 vCPUs (AMD EPYC).", "r²SCAN relaxation of a slab, from a shake, in VASP (21 atoms): 1,321 s on 32 vCPUs (AMD EPYC).", "r²SCAN single point of the closed cell, in VASP (21 atoms): 1,414 s on 32 vCPUs (AMD EPYC).", "r²SCAN single point of a slab, in VASP, 2 runs (21 atoms): 1,096 to 1,212 s each on 32 vCPUs (AMD EPYC).", "r²SCAN single point of a partly opened cut, in VASP, 11 runs (21 atoms): 1,079 to 2,343 s each on 32 vCPUs (AMD EPYC, Intel Xeon).", "PBEsol relaxation of the crystal, in VASP (1 atoms): 38 s on 16 vCPUs (AMD EPYC).", "PBEsol single point of the closed cell, in VASP (21 atoms): 1,106 s on 32 vCPUs (AMD EPYC).", "PBEsol single point of a slab, in VASP, 2 runs (21 atoms): 564 to 628 s each on 32 vCPUs (AMD EPYC, Intel Xeon).", "PBEsol single point of a partly opened cut, in VASP (21 atoms): 1,051 s on 32 vCPUs (Intel Xeon).", "RPBE relaxation of the crystal, in VASP (1 atoms): 43 s on 16 vCPUs (AMD EPYC).", "RPBE single point of the closed cell, in VASP (21 atoms): 961 s on 32 vCPUs (AMD EPYC).", "RPBE single point of a slab, in VASP, 2 runs (21 atoms): 731 to 885 s each on 32 vCPUs (AMD EPYC).", "RPBE single point of a partly opened cut, in VASP (21 atoms): 1,729 s on 32 vCPUs (AMD EPYC).", "r²SCAN+rVV10 single point of the closed cell, in VASP (21 atoms): 1,526 s on 32 vCPUs (AMD EPYC).", "r²SCAN+rVV10 single point of a slab, in VASP, 2 runs (21 atoms): 994 to 1,226 s each on 32 vCPUs (AMD EPYC).", "r²SCAN+rVV10 single point of a partly opened cut, in VASP (21 atoms): 1,348 s on 32 vCPUs (Intel Xeon).", "a search of faces in a wider cell on the learned potential PET-MAD, 3 runs (42 atoms): 339 to 434 s each on 16 vCPUs (AMD EPYC).", "r²SCAN phonons and stiffness of the unstrained crystal, in VASP (32 atoms): 7,975 s on 32 vCPUs (AMD EPYC)."]}